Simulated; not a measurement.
{"formula": "Y3Ni3Ga8", "space_group": "Cm", "property": "plasma frequency and Fermi velocity", "method": {"name": "r²SCAN", "program": "The DFT code and BoltzTraP2 26.3.1", "known_error": "In our tests on 28 metals, its plasma frequencies missed the measured ones by 13% in the median and were mostly too high, most of all in the magnets Fe and FeSn, at 1.7 and 2.6 times the measured."}, "notes": ["BoltzTraP2 interpolated the bands from 686 irreducible k-points. The sums over the Fermi surface are at 300 K, without spin–orbit coupling. The plasma frequency is Drude's, unscreened. All electrons are taken to have one mean free path λ, which isn't calculated. Correlations that make electrons heavier are left out."], "values": {"plasma_frequency_eV": 3.49, "rms_fermi_velocity_1e5_m_per_s": 4.27, "resistivity_times_mean_free_path_1e-16_ohm_m2": 18.1, "lowest_plasma_frequency_eV": 2.44, "highest_plasma_frequency_eV": 4.55, "resistivity_times_mean_free_path_along_best_axis_1e-16_ohm_m2": 11.0, "resistivity_times_mean_free_path_along_worst_axis_1e-16_ohm_m2": 33.7}, "structure": {"cell": {"a": 15.442, "b": 4.109, "c": 9.492, "beta": 127}, "sites": [["Y", "2a", 0, 0, 0], ["Y", "2a", 0.2981, 0, 0.2878], ["Y", "2a", 0.6245, 0, 0.6209], ["Ni", "2a", 0.6452, 0, 0.0092], ["Ni", "2a", 0.6514, 0, 0.2783], ["Ni", "2a", 0.968, 0, 0.3182], ["Ga", "2a", 0.1518, 0, 0.4117], ["Ga", "2a", 0.1513, 0, 0.8841], ["Ga", "2a", 0.3084, 0, 0.8062], ["Ga", "2a", 0.4646, 0, 0.732], ["Ga", "2a", 0.468, 0, 0.1987], ["Ga", "2a", 0.8061, 0, 0.5803], ["Ga", "2a", 0.8066, 0, 0.0298], ["Ga", "2a", 0.9651, 0, 0.5592]], "relaxed_in": "r²SCAN", "starting_structure": "a calculated one from the Materials Project"}, "ground_state": {"method": "r²SCAN", "program": "dft", "energy_above_hull_meV_per_atom": 62, "magnetic_order": "none"}, "notes_on_the_results": {"notes": ["The plasma frequency is 4.55 eV along b, 3.14 at 6° from c and 2.44 at 6° from the normal to the bc plane, with a root mean square of 3.49. On their own k-mesh, these sums have 0.44 states per eV and atom at the Fermi level.", "The resistivity times λ is 11.0 × 10⁻¹⁶ Ω m² along b, 22.2 at 3° from c and 33.7 at 3° from the normal to the bc plane, with a harmonic mean of 18.1."]}, "run_times": {"this_property": ["r²SCAN single point with band energies, 5 runs (14 atoms, 225 k-points): from 20 s (bands at 95 k-points) to 66 s (bands at 686 k-points) on 16 vCPUs, summing to 4.0 min.", "BoltzTraP2, band interpolation and Boltzmann transport, 3 runs (14 atoms, 8 bands): from 3 s (95 irreducible k-points) to 6 s (686 irreducible k-points) on 4 vCPUs (Intel Xeon), summing to 12 s.", "Together these used 65 vCPU-minutes."]}}